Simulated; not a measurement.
{"material": "amorphous Al₇₃Ti₂₂La₅ oxide", "family": "optical oxide films and glasses", "design": {"base": "Al", "second": "Ti", "second_percent": 22, "third": "La", "third_percent": 5, "fourth": null, "fourth_percent": 0}, "nominal_atomic_percent": {"Al": 27.97, "La": 1.92, "O": 61.69, "Ti": 8.43}, "method": "One cell of this glass, which learned potentials quenched from the melt and DFT then relaxed. One cell's values scatter about the glass's. Springs kept the hot anions from pairing. So fast a quench leaves more disorder than a real glass has, and the composition may really crystallise or unmix. VASP then calculated the cells in r²SCAN+rVV10 at one k-point, without spin. A cell counts as relaxed if no force is over 0.15 eV/Å. A learned potential proposes how the ions follow a strain or a field, and directions in which it slides are pinned. That can leave one cell's modulus a fifth too high. The moduli are Voigt's averages, an upper bound. Neighbours are counted within 1.32 times the cation's usual distance to its three nearest anions, and their means are over the cations. The mean bond length averages each kind of bond's median. The formation energy is from the elements' crystals and molecules, whose runs had their own cutoff and k-meshes, with no correction. The electrons' responses are plain r²SCAN's. The spectrum is of independent electrons on a finer mesh, with the empty bands raised by HSE06's shift. Tauc's line is fitted where α is 30,000 to 200,000 per cm, and no gap is given where it ends well below the cells' lowest transitions. The index is at 633 nm, from ε∞ in a finite field, with that spectrum's dispersion.", "check_against_measurements": {"summary": "Against measurements on dense films and bulk glasses of oxides and oxynitrides, this method's mean error, and its root-mean-square error in a change, were: density 1% low and 5% (45 cases); Young's modulus 18% low and 21% (29 cases); index 1% high and 3% (34 cases); dielectric constant κ 3% low and 37% (76 cases); Tauc gap 13% low and 23% (31 cases, and 1 with no value). Over amorphous materials of all sorts, they were 1% high and 2% for 50 bond lengths, and 1% high and 13% for 53 coordination numbers. No formation energy or thermal conductivity was compared.", "properties": {"density": {"bar": "met", "least_change_taken_as_resolved": "12%"}, "Young's modulus": {"bar": "missed, with an error in a change of 21% (23% among films), against a bar of 11% and 64% for predicting no change", "least_change_taken_as_resolved": "26%"}, "refractive index": {"bar": "missed, with an error in a change of 4.1% among films, against a bar of 3.5% and 19% for predicting no change", "least_change_taken_as_resolved": "7%"}, "dielectric constant κ": {"bar": "missed, with an error in a change of 37% (45% among films), against a bar of 15% and 90% for predicting no change", "least_change_taken_as_resolved": "57%"}, "Tauc gap": {"bar": "missed, with an error in a change of 23%, against a bar of 9% and 39% for predicting no change", "least_change_taken_as_resolved": "26%"}, "mean bond length": {"bar": "missed, with an error in a change of 2.7% among films, against a bar of 2% and 22% for predicting no change", "least_change_taken_as_resolved": "4%"}, "mean coordination number": {"bar": "missed, with an error in a change of 13% (15% among films), against a bar of 10% and 69% for predicting no change", "least_change_taken_as_resolved": "17%"}}}, "atoms_in_the_cell": {"Al": 28, "La": 2, "O": 61, "Ti": 8}, "density_g_per_cm3": 3.632, "youngs_modulus_gpa": 147.632, "mean_coordination": 5.105, "mean_bond_length_angstrom": 1.908, "formation_energy_ev_per_atom": -3.276, "static_dielectric_constant": 13.734, "refractive_index": 1.874, "tauc_gap_ev": 4.264, "bulk_modulus_gpa": 96.922, "shear_modulus_gpa": 59.236, "electronic_dielectric_constant": 3.408, "hse06_gap_between_levels_at_gamma_ev": 4.041, "failures": [], "structure_from_the_learned_potential": {"cubic_cell_side_angstrom": 10.337, "positions_angstrom": {"Al": [[3.76, 1.16, 4.877], [9.326, 6.13, 6.582], [4.522, 3.427, 7.019], [3.133, 3.954, 2.472], [0.983, 10.105, 4.094], [2.845, 2.907, 9.644], [3.986, 1.569, 1.623], [7.933, 8.94, 2.052], [3.469, 4.922, 5.143], [6.997, 1.05, 1.304], [6.633, 10.094, 4.212], [5.594, 1.668, 9.112], [0.606, 5.688, 9.531], [6.718, 1.337, 6.371], [4.746, 9.446, 7.357], [9.638, 1.079, 1.755], [6.756, 4.375, 5.809], [8.561, 3.646, 2.915], [8.552, 6.073, 0.506], [8.77, 3.028, 10.108], [8.989, 8.063, 4.372], [3.087, 9.992, 10.086], [2.487, 0.67, 7.238], [4.588, 9.193, 1.992], [9.298, 3.099, 6.881], [1.059, 2.855, 4.601], [1.497, 4.431, 7.428], [5.52, 2.896, 3.608]], "La": [[1.192, 6.567, 3.363], [6.288, 6.113, 2.975]], "O": [[6.347, 2.978, 6.969], [2.935, 2.901, 1.072], [8.969, 9.883, 0.87], [7.161, 3.684, 4.046], [7.103, 1.444, 9.932], [4.157, 8.501, 0.233], [7.272, 6.423, 9.397], [9.609, 8.074, 2.665], [4.8, 4.395, 2.768], [4.907, 9.774, 3.705], [5.122, 8.16, 6.095], [7.336, 10.007, 5.861], [3.097, 4.634, 6.821], [7.333, 8.376, 3.761], [0.689, 0.472, 7.044], [2.48, 5.435, 1.737], [0.324, 5.767, 7.684], [4.54, 3.29, 8.863], [7.433, 7.421, 1.179], [5.648, 0.643, 7.653], [2.005, 1.622, 8.754], [4.241, 1.126, 10.122], [9.555, 4.713, 10.165], [10.059, 3.003, 3.521], [3.272, 10.312, 1.648], [6.652, 6.111, 5.278], [1.805, 7.941, 1.556], [1.209, 9.809, 10.056], [9.917, 9.425, 5.032], [7.128, 3.924, 10.004], [5.685, 1.937, 2.019], [9.453, 2.561, 8.496], [3.496, 2.038, 6.483], [1.71, 4.182, 9.145], [2.091, 8.741, 4.164], [5.034, 6.175, 0.21], [3.75, 2.204, 3.4], [3.551, 10.006, 5.896], [8.55, 1.699, 6.168], [4.951, 3.998, 5.264], [10.006, 7.126, 0.086], [1.77, 1.236, 4.667], [0.611, 3.417, 6.253], [8.445, 4.58, 6.494], [3.25, 6.58, 4.818], [9.775, 6.587, 4.949], [3.275, 9.737, 8.307], [9.09, 10.131, 8.373], [5.846, 8.363, 8.438], [0.516, 0.11, 2.478], [8.35, 2.416, 1.605], [5.765, 1.427, 4.819], [5.781, 5.396, 7.488], [2.208, 4.178, 4.083], [8.249, 7.5, 6.871], [7.737, 0.322, 2.874], [8.423, 5.238, 2.158], [10.248, 1.846, 0.269], [4.368, 7.604, 2.758], [2.166, 6.632, 9.598], [6.23, 9.52, 1.196]], "Ti": [[3.112, 6.836, 0.671], [0.187, 0.879, 9.034], [6.031, 7.873, 10.177], [9.193, 10.285, 6.617], [3.808, 8.342, 4.596], [6.47, 7.085, 6.875], [0.246, 8.734, 0.952], [6.01, 5.04, 9.333]]}}, "structure_relaxed_by_dft": {"cubic_cell_side_angstrom": 10.303, "positions_angstrom": {"Al": [[3.763, 1.081, 4.829], [9.306, 6.097, 6.546], [4.474, 3.366, 6.973], [3.088, 3.953, 2.437], [0.953, 10.019, 4.094], [2.839, 2.892, 9.606], [3.98, 1.574, 1.619], [7.925, 8.949, 2.068], [3.438, 4.865, 5.084], [7.014, 1.06, 1.297], [6.595, 10.069, 4.212], [5.56, 1.674, 9.08], [0.646, 5.716, 9.492], [6.683, 1.318, 6.374], [4.707, 9.392, 7.351], [9.699, 1.25, 1.878], [6.712, 4.382, 5.818], [8.519, 3.626, 2.895], [8.583, 6.104, 0.52], [8.806, 3.072, 10.095], [8.925, 8.001, 4.39], [3.083, 9.959, 10.072], [2.452, 0.645, 7.198], [4.576, 9.168, 2.002], [9.24, 3.058, 6.861], [1.042, 2.78, 4.553], [1.474, 4.374, 7.399], [5.487, 2.889, 3.611]], "La": [[1.174, 6.558, 3.306], [6.279, 6.091, 2.957]], "O": [[6.314, 2.967, 6.961], [2.908, 2.89, 1.065], [8.949, 9.933, 0.905], [7.142, 3.678, 4.033], [7.049, 1.409, 9.89], [4.173, 8.485, 0.241], [7.293, 6.404, 9.376], [9.568, 8.071, 2.677], [4.739, 4.402, 2.795], [4.844, 9.769, 3.723], [5.089, 8.106, 6.089], [7.27, 9.935, 5.877], [3.063, 4.57, 6.763], [7.285, 8.353, 3.752], [0.649, 0.419, 7.049], [2.446, 5.419, 1.678], [0.332, 5.738, 7.646], [4.517, 3.292, 8.816], [7.445, 7.422, 1.181], [5.593, 0.631, 7.635], [1.97, 1.663, 8.664], [4.177, 1.162, 10.072], [9.568, 4.739, 10.146], [10.013, 2.753, 3.381], [3.269, 10.284, 1.645], [6.664, 6.11, 5.253], [1.827, 7.943, 1.528], [1.222, 9.838, 10.043], [9.86, 9.369, 5.028], [7.14, 3.898, 9.916], [5.677, 1.948, 2.01], [9.438, 2.573, 8.485], [3.477, 1.986, 6.423], [1.725, 4.192, 9.119], [2.067, 8.674, 4.131], [5.057, 6.162, 0.227], [3.728, 2.185, 3.394], [3.509, 9.917, 5.89], [8.504, 1.644, 6.177], [4.938, 3.977, 5.249], [10.019, 7.153, 0.1], [1.753, 1.175, 4.658], [0.57, 3.381, 6.185], [8.406, 4.556, 6.495], [3.215, 6.523, 4.788], [9.73, 6.503, 4.894], [3.242, 9.698, 8.3], [9.048, 10.098, 8.414], [5.835, 8.322, 8.41], [0.537, 0.083, 2.463], [8.297, 2.453, 1.562], [5.753, 1.422, 4.811], [5.805, 5.418, 7.443], [2.143, 4.134, 4.029], [8.286, 7.53, 6.798], [7.705, 0.355, 2.905], [8.45, 5.226, 2.162], [10.265, 1.909, 0.312], [4.367, 7.577, 2.762], [2.205, 6.657, 9.511], [6.218, 9.493, 1.221]], "Ti": [[3.108, 6.836, 0.65], [0.183, 0.908, 9.025], [6.041, 7.851, 10.158], [9.122, 10.171, 6.647], [3.779, 8.281, 4.596], [6.479, 7.094, 6.845], [0.244, 8.811, 0.985], [6.018, 5.028, 9.286]]}}, "run_times": ["melt and quench on the learned potential PET-MAD-S 1.6 (with VASP's single points, to correct its pressure), 6 runs (99 to 102 atoms): 8,140 to 8,515 s each on 4 vCPUs (AMD EPYC).", "r²SCAN+rVV10 relaxation in VASP, 6 runs (99 to 102 atoms): 578 to 3,142 s each on 16 vCPUs (AMD EPYC).", "r²SCAN response to a field in VASP, 4 runs (99 to 102 atoms): 1,748 to 2,635 s each on 16 vCPUs (AMD EPYC).", "r²SCAN+rVV10 force constants in VASP, 4 runs (99 to 102 atoms): 700 to 1,117 s each on 16 vCPUs (AMD EPYC).", "r²SCAN+rVV10 elastic constants in VASP, 6 runs (99 to 102 atoms): 1,018 to 1,874 s each on 16 vCPUs (AMD EPYC).", "HSE06 levels in VASP, 4 runs (99 to 102 atoms): 130 to 306 s each on 16 vCPUs (AMD EPYC, Intel Xeon).", "r²SCAN optical spectrum in VASP, 4 runs (99 to 102 atoms): 701 to 846 s each on 16 vCPUs (AMD EPYC)."]}